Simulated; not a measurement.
{"series": "Ions by the loss of NH2 from WFₙ(NH2), in the gas", "what_changes": "the number of F ligands, n", "about": "These values are gathered from the members' own records, and the series may have further members that aren't given here. A pair of members is compared in the methods that have both. The methods disagree on it if two put it in opposite orders, each by more than any stated margin, and it's otherwise too close to tell if one is within that margin. Signs are counted likewise. A percentage is null where the mean size is within the margin. Agreement between methods doesn't show that they're right.", "quantities": [{"quantity": "the threshold at 0 K of dissociative attachment, with the electron on what is lost, in eV", "methods_and_checks": ["A threshold is the least energy that an electron has to bring for the parts at rest, with no barrier or resonance calculated, and a negative one means that the step gives out energy. Single points in PySCF, in a triple-zeta basis with diffuse functions (quadruple zeta for CCSD(T)), on ωB97X-D3(BJ) structures, with a shared spin–orbit shift and, unless the value is vertical, zero-point energy. A member may never have been made. Each ion has the lowest form that any start reached. Other isomers weren't searched for, and may lie lower. Thresholds of attachment aren't checked against measurements."], "members": [{"member": "e⁻ + W(NH2) → W + NH2⁻", "note": "The methods disagree on the spin of W(NH2): the sextet is lower in PBE0-D3(BJ) and r²SCAN-D4, by up to 0.19 eV. The relaxed W(NH2) is taken as the quartet in every method. The spin–orbit shift, which is only rough for a transition metal's ions, is 0.31 eV for this value. Its own record has more doubts.", "ωB97M-V": 3.3, "PBE0-D3(BJ)": 2.92, "r²SCAN-D4": 2.78, "B2GP-PLYP-D3(BJ)": 3.32, "CCSD(T)": 3.08}, {"member": "e⁻ + WF(NH2) → WF + NH2⁻", "note": "The methods disagree on the spin of WF(NH2): the quintet is lower in PBE0-D3(BJ) and r²SCAN-D4, by up to 0.37 eV. The relaxed WF(NH2) is taken as the triplet in every method. The methods disagree on the spin of WF(NH2): the singlet is lower in r²SCAN-D4, by up to 0.10 eV. The relaxed WF(NH2) is taken as the triplet in every method.", "ωB97M-V": 3.97, "PBE0-D3(BJ)": 3.63, "r²SCAN-D4": 3.48, "B2GP-PLYP-D3(BJ)": 3.97, "CCSD(T)": 3.72}, {"member": "e⁻ + WF2(NH2) → WF2 + NH2⁻", "note": "The methods disagree on the spin of WF2(NH2): the quartet is lower in PBE0-D3(BJ) and r²SCAN-D4, by up to 0.15 eV. The relaxed WF2(NH2) is taken as the doublet in every method. The methods disagree on the spin of WF2: the singlet is lower in r²SCAN-D4, by up to 0.13 eV. The relaxed WF2 is taken as the triplet in every method. Its own record has more doubts.", "ωB97M-V": 3.06, "PBE0-D3(BJ)": 3.38, "r²SCAN-D4": 3.61, "B2GP-PLYP-D3(BJ)": 3.2, "CCSD(T)": 3.07}, {"member": "e⁻ + WF3(NH2) → WF3 + NH2⁻", "note": "The doublet of WF3 lies too close to its quartet to be sure of its spin.", "ωB97M-V": 3.14, "PBE0-D3(BJ)": 3.01, "r²SCAN-D4": 3.17, "B2GP-PLYP-D3(BJ)": 3.19, "CCSD(T)": 3.09}, {"member": "e⁻ + WF4(NH2) → WF4 + NH2⁻", "ωB97M-V": 2.88, "PBE0-D3(BJ)": 3.17, "r²SCAN-D4": 3.14, "B2GP-PLYP-D3(BJ)": 3.01, "CCSD(T)": 2.82}, {"member": "e⁻ + WF5(NH2) → WF5 + NH2⁻", "ωB97M-V": 2.56, "PBE0-D3(BJ)": 2.78, "r²SCAN-D4": 3.01, "B2GP-PLYP-D3(BJ)": 2.79, "CCSD(T)": 2.65}], "agreement": {"margin": 0.05, "all methods": {"on_each_member's_sign": {"agree": 6, "disagree": 0}, "on_each_pair's_order": {"agree": 8, "disagree": 7}}, "PBE0-D3(BJ) against ωB97M-V": {"on_each_member's_sign": {"agree": 6, "disagree": 0}, "on_each_pair's_order": {"agree": 10, "disagree": 5}, "mean_difference": -0.00333, "mean_absolute_difference_as_percent_of_the_mean_size": 8.9, "mean_absolute_difference_in_changes_between_members_as_percent_of_their_mean_size": 68.4}, "r²SCAN-D4 against ωB97M-V": {"on_each_member's_sign": {"agree": 6, "disagree": 0}, "on_each_pair's_order": {"agree": 8, "disagree": 6, "too_close_to_tell": 1}, "mean_difference": 0.0467, "mean_absolute_difference_as_percent_of_the_mean_size": 12.2, "mean_absolute_difference_in_changes_between_members_as_percent_of_their_mean_size": 100.1}, "B2GP-PLYP-D3(BJ) against ωB97M-V": {"on_each_member's_sign": {"agree": 6, "disagree": 0}, "on_each_pair's_order": {"agree": 14, "disagree": 0, "too_close_to_tell": 1}, "mean_difference": 0.095, "mean_absolute_difference_as_percent_of_the_mean_size": 3.0, "mean_absolute_difference_in_changes_between_members_as_percent_of_their_mean_size": 19.0}, "CCSD(T) against ωB97M-V": {"on_each_member's_sign": {"agree": 6, "disagree": 0}, "on_each_pair's_order": {"agree": 12, "disagree": 0, "too_close_to_tell": 3}, "mean_difference": -0.08, "mean_absolute_difference_as_percent_of_the_mean_size": 3.6, "mean_absolute_difference_in_changes_between_members_as_percent_of_their_mean_size": 28.6}}}, {"quantity": "the threshold at 0 K of dissociative ionisation, in eV", "methods_and_checks": ["A threshold is the least energy that an electron has to bring for the parts at rest, with no barrier or resonance calculated, and a negative one means that the step gives out energy. Single points in PySCF, in a triple-zeta basis with diffuse functions (quadruple zeta for CCSD(T)), on ωB97X-D3(BJ) structures, with a shared spin–orbit shift and, unless the value is vertical, zero-point energy. A member may never have been made. Each ion has the lowest form that any start reached. Other isomers weren't searched for, and may lie lower. The check that follows covers only the members that are marked as within it. On 16 measured thresholds of dissociative ionisation (of halomethanes, three hydrides and three carbonyls), ωB97M-V is off by a mean of 0.25 eV (2.1%), which passes the limit of 3% that was set beforehand, as do its trends."], "members": [{"member": "e⁻ + W(NH2) → W⁺ + NH2 + 2 e⁻", "note": "The methods disagree on the spin of W(NH2): the sextet is lower in PBE0-D3(BJ) and r²SCAN-D4, by up to 0.19 eV. The relaxed W(NH2) is taken as the quartet in every method.", "ωB97M-V": 11.54, "PBE0-D3(BJ)": 11.28, "r²SCAN-D4": 11.23, "B2GP-PLYP-D3(BJ)": 11.49, "CCSD(T)": 11.44}, {"member": "e⁻ + WF(NH2) → WF⁺ + NH2 + 2 e⁻", "note": "The methods disagree on the spin of WF(NH2): the quintet is lower in PBE0-D3(BJ) and r²SCAN-D4, by up to 0.37 eV. The relaxed WF(NH2) is taken as the triplet in every method. The methods disagree on the spin of WF(NH2): the singlet is lower in r²SCAN-D4, by up to 0.10 eV. The relaxed WF(NH2) is taken as the triplet in every method.", "ωB97M-V": 12.61, "PBE0-D3(BJ)": 12.26, "r²SCAN-D4": 12.1, "B2GP-PLYP-D3(BJ)": 12.55, "CCSD(T)": 12.44}, {"member": "e⁻ + WF2(NH2) → WF2⁺ + NH2 + 2 e⁻", "note": "The methods disagree on the spin of WF2(NH2): the quartet is lower in PBE0-D3(BJ) and r²SCAN-D4, by up to 0.15 eV. The relaxed WF2(NH2) is taken as the doublet in every method.", "ωB97M-V": 12.48, "PBE0-D3(BJ)": 12.27, "r²SCAN-D4": 12.27, "B2GP-PLYP-D3(BJ)": 12.42, "CCSD(T)": 12.33}, {"member": "e⁻ + WF3(NH2) → WF3⁺ + NH2 + 2 e⁻", "note": "The methods disagree on the spin of WF3⁺: the triplet is lower in PBE0-D3(BJ) and B2GP-PLYP-D3(BJ), by up to 0.09 eV. The relaxed WF3⁺ is taken as the singlet in every method. In ωB97M-V, WF3⁺ is a mixture of spins (⟨S²⟩ is 0.47, against 0.00 for a pure singlet), and no energy is corrected for that.", "ωB97M-V": 12.18, "PBE0-D3(BJ)": 12.07, "r²SCAN-D4": 11.98, "B2GP-PLYP-D3(BJ)": 12.27, "CCSD(T)": 12.32}, {"member": "e⁻ + WF4(NH2) → WF4⁺ + NH2 + 2 e⁻", "ωB97M-V": 12.62, "PBE0-D3(BJ)": 12.52, "r²SCAN-D4": 12.37, "B2GP-PLYP-D3(BJ)": 12.61, "CCSD(T)": 12.64}, {"member": "e⁻ + WF5(NH2) → WF5⁺ + NH2 + 2 e⁻", "ωB97M-V": 12.41, "PBE0-D3(BJ)": 12.33, "r²SCAN-D4": 12.24, "B2GP-PLYP-D3(BJ)": 12.43, "CCSD(T)": 12.49}], "agreement": {"margin": 0.05, "all methods": {"on_each_member's_sign": {"agree": 6, "disagree": 0}, "on_each_pair's_order": {"agree": 10, "disagree": 3, "too_close_to_tell": 2}}, "PBE0-D3(BJ) against ωB97M-V": {"on_each_member's_sign": {"agree": 6, "disagree": 0}, "on_each_pair's_order": {"agree": 11, "disagree": 2, "too_close_to_tell": 2}, "mean_difference": -0.185, "mean_absolute_difference_as_percent_of_the_mean_size": 1.5, "mean_absolute_difference_in_changes_between_members_as_percent_of_their_mean_size": 28.6}, "r²SCAN-D4 against ωB97M-V": {"on_each_member's_sign": {"agree": 6, "disagree": 0}, "on_each_pair's_order": {"agree": 11, "disagree": 2, "too_close_to_tell": 2}, "mean_difference": -0.275, "mean_absolute_difference_as_percent_of_the_mean_size": 2.2, "mean_absolute_difference_in_changes_between_members_as_percent_of_their_mean_size": 30.6}, "B2GP-PLYP-D3(BJ) against ωB97M-V": {"on_each_member's_sign": {"agree": 6, "disagree": 0}, "on_each_pair's_order": {"agree": 13, "disagree": 0, "too_close_to_tell": 2}, "mean_difference": -0.0117, "mean_absolute_difference_as_percent_of_the_mean_size": 0.4, "mean_absolute_difference_in_changes_between_members_as_percent_of_their_mean_size": 15.2}, "CCSD(T) against ωB97M-V": {"on_each_member's_sign": {"agree": 6, "disagree": 0}, "on_each_pair's_order": {"agree": 11, "disagree": 1, "too_close_to_tell": 3}, "mean_difference": -0.03, "mean_absolute_difference_as_percent_of_the_mean_size": 0.9, "mean_absolute_difference_in_changes_between_members_as_percent_of_their_mean_size": 34.9}}}, {"quantity": "the threshold at 0 K of dissociative attachment, with the electron on what remains, in eV", "methods_and_checks": ["A threshold is the least energy that an electron has to bring for the parts at rest, with no barrier or resonance calculated, and a negative one means that the step gives out energy. Single points in PySCF, in a triple-zeta basis with diffuse functions (quadruple zeta for CCSD(T)), on ωB97X-D3(BJ) structures, with a shared spin–orbit shift and, unless the value is vertical, zero-point energy. A member may never have been made. Each ion has the lowest form that any start reached. Other isomers weren't searched for, and may lie lower. Thresholds of attachment aren't checked against measurements."], "members": [{"member": "e⁻ + W(NH2) → W⁻ + NH2", "note": "The methods disagree on the spin of W(NH2): the sextet is lower in PBE0-D3(BJ) and r²SCAN-D4, by up to 0.19 eV. The relaxed W(NH2) is taken as the quartet in every method.", "ωB97M-V": 2.91, "PBE0-D3(BJ)": 2.7, "r²SCAN-D4": 2.62, "B2GP-PLYP-D3(BJ)": 2.95, "CCSD(T)": 2.71}, {"member": "e⁻ + WF(NH2) → WF⁻ + NH2", "note": "The methods disagree on the spin of WF(NH2): the quintet is lower in PBE0-D3(BJ) and r²SCAN-D4, by up to 0.37 eV. The relaxed WF(NH2) is taken as the triplet in every method. The methods disagree on the spin of WF(NH2): the singlet is lower in r²SCAN-D4, by up to 0.10 eV. The relaxed WF(NH2) is taken as the triplet in every method.", "ωB97M-V": 3.28, "PBE0-D3(BJ)": 3.13, "r²SCAN-D4": 3.04, "B2GP-PLYP-D3(BJ)": 3.38, "CCSD(T)": 3.1}, {"member": "e⁻ + WF2(NH2) → WF2⁻ + NH2", "note": "The methods disagree on the spin of WF2(NH2): the quartet is lower in PBE0-D3(BJ) and r²SCAN-D4, by up to 0.15 eV. The relaxed WF2(NH2) is taken as the doublet in every method. The methods disagree on the spin of WF2⁻: the doublet is lower in r²SCAN-D4, by up to 0.04 eV. The relaxed WF2⁻ is taken as the quartet in every method.", "ωB97M-V": 2.78, "PBE0-D3(BJ)": 2.85, "r²SCAN-D4": 3.07, "B2GP-PLYP-D3(BJ)": 2.89, "CCSD(T)": 2.72}, {"member": "e⁻ + WF3(NH2) → WF3⁻ + NH2", "ωB97M-V": 2.55, "PBE0-D3(BJ)": 2.46, "r²SCAN-D4": 2.59, "B2GP-PLYP-D3(BJ)": 2.59, "CCSD(T)": 2.51}, {"member": "e⁻ + WF4(NH2) → WF4⁻ + NH2", "ωB97M-V": 1.52, "PBE0-D3(BJ)": 1.72, "r²SCAN-D4": 1.76, "B2GP-PLYP-D3(BJ)": 1.66, "CCSD(T)": 1.49}, {"member": "e⁻ + WF5(NH2) → WF5⁻ + NH2", "ωB97M-V": 0.89, "PBE0-D3(BJ)": 1.08, "r²SCAN-D4": 1.41, "B2GP-PLYP-D3(BJ)": 1.16, "CCSD(T)": 0.98}], "agreement": {"margin": 0.05, "all methods": {"on_each_member's_sign": {"agree": 6, "disagree": 0}, "on_each_pair's_order": {"agree": 12, "disagree": 1, "too_close_to_tell": 2}}, "PBE0-D3(BJ) against ωB97M-V": {"on_each_member's_sign": {"agree": 6, "disagree": 0}, "on_each_pair's_order": {"agree": 14, "disagree": 1}, "mean_difference": 0.00167, "mean_absolute_difference_as_percent_of_the_mean_size": 6.5, "mean_absolute_difference_in_changes_between_members_as_percent_of_their_mean_size": 19.8}, "r²SCAN-D4 against ωB97M-V": {"on_each_member's_sign": {"agree": 6, "disagree": 0}, "on_each_pair's_order": {"agree": 12, "disagree": 1, "too_close_to_tell": 2}, "mean_difference": 0.0933, "mean_absolute_difference_as_percent_of_the_mean_size": 11.6, "mean_absolute_difference_in_changes_between_members_as_percent_of_their_mean_size": 35.7}, "B2GP-PLYP-D3(BJ) against ωB97M-V": {"on_each_member's_sign": {"agree": 6, "disagree": 0}, "on_each_pair's_order": {"agree": 15, "disagree": 0}, "mean_difference": 0.117, "mean_absolute_difference_as_percent_of_the_mean_size": 5.0, "mean_absolute_difference_in_changes_between_members_as_percent_of_their_mean_size": 8.9}, "CCSD(T) against ωB97M-V": {"on_each_member's_sign": {"agree": 6, "disagree": 0}, "on_each_pair's_order": {"agree": 14, "disagree": 0, "too_close_to_tell": 1}, "mean_difference": -0.07, "mean_absolute_difference_as_percent_of_the_mean_size": 4.3, "mean_absolute_difference_in_changes_between_members_as_percent_of_their_mean_size": 11.7}}}]}